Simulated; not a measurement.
{"formula": "InAlO3", "space_group": "Pnma", "property": "Seebeck coefficient against doping and temperature", "of": {"carriers": "holes"}, "method": {"name": "Boltzmann equation at a constant relaxation time, on r²SCAN's bands with spin–orbit coupling", "program": "The DFT code and BoltzTraP2 26.3.1", "known_error": "In our only tests with gaps over 1 eV in r²SCAN, on three oxides and TiCoSb, whose gaps reach 2.2 eV, it fell short of all 14 measured coefficients, typically by a third."}, "notes": ["BoltzTraP2 interpolated the bands from 126 k-points that symmetry leaves distinct, and misses further points near the edges by about 3 meV.", "Each mass is that of one parabolic band with as many holes and the same conductivity or Seebeck coefficient.", "The values without an axis are for grains of all orientations side by side.", "While one sign of carrier conducts, the coefficient depends on how the relaxation time changes with energy, and not on its length. The second set of values has scattering in proportion to the density of states, which in doped crystals missed measurements by more, nearly always falling short, and sometimes had the wrong sign.", "Doping only moves the Fermi level in the static crystal's bands, which is crude at 10²¹ per cm³. Phonon drag and polarons are left out, and whether the crystal can be so doped or so heated isn't calculated.", "The remaining notes are on the crystal's structure and ground state.", "The gap in r²SCAN is typically 20 to 30% too narrow, by our tests."], "caution": "Some of these results are doubtful; see the notes after them.", "structure": {"cell": {"a": 5.243, "b": 7.387, "c": 5.054}, "sites": [["In", "4c", 0.0562, 0.25, 0.4817], ["Al", "4a", 0, 0, 0], ["O", "4c", 0.4557, 0.25, 0.6113], ["O", "8d", 0.2006, 0.5587, 0.6973]], "relaxed_in": "r²SCAN", "starting_structure": "a calculated one from the Open Quantum Materials Database"}, "values": {"net_doping_per_cm3": [1e+18, 1e+19, 1e+20, 1e+21], "seebeck_coefficient_microvolt_per_K": {"300 K": [726, 528, 335, 168], "600 K": [832, 634, 436, 244], "900 K": [881, 683, 485, 288]}, "seebeck_coefficient_with_scattering_by_density_of_states_microvolt_per_K": {"300 K": [624, 426, 232, 79], "600 K": [744, 545, 348, 164], "900 K": [810, 612, 414, 222]}, "seebeck_coefficient_by_axis_microvolt_per_K": {"a": {"300 K": [737, 539, 346, 182], "600 K": [849, 651, 453, 260], "900 K": [896, 698, 500, 304]}, "b": {"300 K": [730, 532, 338, 162], "600 K": [827, 628, 431, 238], "900 K": [878, 680, 482, 286]}, "c": {"300 K": [716, 518, 325, 162], "600 K": [822, 624, 426, 234], "900 K": [869, 670, 472, 276]}}, "conductivity_over_relaxation_time_1e18_per_ohm_m_s": {"300 K": [0.0084, 0.084, 0.83, 7.6], "600 K": [0.0061, 0.061, 0.61, 5.8], "900 K": [0.0046, 0.046, 0.46, 4.4]}, "conductivity_over_relaxation_time_by_axis_1e18_per_ohm_m_s": {"a": {"300 K": [0.0071, 0.071, 0.71, 6.8], "600 K": [0.0059, 0.059, 0.58, 5.7], "900 K": [0.0048, 0.048, 0.48, 4.7]}, "b": {"300 K": [0.0076, 0.076, 0.76, 7.1], "600 K": [0.0054, 0.054, 0.54, 5.1], "900 K": [0.004, 0.04, 0.4, 3.8]}, "c": {"300 K": [0.01, 0.1, 1.0, 9.0], "600 K": [0.0071, 0.071, 0.7, 6.6], "900 K": [0.0051, 0.051, 0.51, 4.8]}}, "fermi_level_below_the_valence_band_top_eV": {"300 K": [-0.15, -0.09, -0.02, 0.05], "600 K": [-0.37, -0.25, -0.13, 0.0], "900 K": [-0.62, -0.44, -0.26, -0.08]}, "conductivity_mass_in_electron_masses": {"300 K": [3.4, 3.4, 3.4, 3.7], "600 K": [4.6, 4.6, 4.6, 4.9], "900 K": [6.1, 6.1, 6.1, 6.3]}, "seebeck_mass_in_electron_masses": {"300 K": [6.1, 6.1, 6.2, 7.2], "600 K": [6.9, 6.9, 6.9, 7.0], "900 K": [6.7, 6.7, 6.7, 6.7]}, "highest_power_factor_over_relaxation_time_1e10_W_per_m_K2_s": {"300 K": 21, "600 K": 34, "900 K": 37}, "doping_at_that_power_factor_per_cm3": {"300 K": 1e+21, "600 K": 1e+21, "900 K": 1e+21}, "seebeck_coefficient_at_that_power_factor_microvolt_per_K": {"300 K": 168, "600 K": 244, "900 K": 288}, "gap_of_these_bands_eV": 3.21}, "ground_state": {"method": "r²SCAN", "program": "dft", "energy_above_hull_meV_per_atom": 47, "magnetic_order": "none"}, "notes_on_the_results": {"notes": ["The bands have a gap of 3.21 eV, against a gap of 3.21 eV without spin–orbit coupling.", "Within 0.3 eV of their top, the valence bands have maxima at Γ (one valley), at the zone-boundary point k = (0.5, 0, 0) (one valley, 0.11 eV lower), at a point near k = (0.11, 0.5, 0) (2 valleys, shared by 2 bands, 0.17 eV lower), at the zone-boundary point k = (0.5, 0, 0.5) (one valley, 0.23 eV lower) and further off at other points. Here k is in the reciprocal axes of the conventional cell. Valleys with a barrier of under 15 meV between them count as one.", "The highest power factor is sought among the dopings of 10¹⁷ to 10²¹ per cm³ that give the coefficient the carriers' own sign, and leave the Fermi level within 0.5 eV of the gap. At 300, 600 and 900 K it is still rising at one of those limits.", "The remaining notes are on the crystal's structure and ground state.", "Another structure of this formula, one from the Materials Project in space group P6_3/mmc, lies 15 meV per atom below the crystal."]}, "run_times": {"this_property": ["r²SCAN+SOC single point with band energies, 3 runs (20 atoms, 75 k-points): from 10 s (bands at 29 k-points) to 35 s (bands at 76 k-points) on 16 vCPUs, summing to 60 s.", "BoltzTraP2, band interpolation and Boltzmann transport (20 atoms, 14 bands, 126 irreducible k-points): 7 s on 4 vCPUs (AMD EPYC).", "BoltzTraP2, band interpolation and search for valleys (20 atoms, 14 bands, 126 irreducible k-points): 4 s on 4 vCPUs (AMD EPYC).", "Together these used 17 vCPU-minutes."]}}